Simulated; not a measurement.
{"formula": "Cs3CuSn4", "space_group": "Pmmn", "property": "Mössbauer parameters", "of": {"nucleus": "119Sn"}, "method": {"name": "r²SCAN", "program": "dft", "known_error": "In our tests its isomer shifts missed 27 measured ones by 0.12 mm/s on average, and its splittings were typically a quarter off, and too large for tin(II)."}, "notes": ["The parameters are for atoms at rest. Velocities are for the γ ray of 23.87 keV. The splitting has the sign of eQVzz, for the excited level's tabulated quadrupole moment Q of −132 mb (Stone, IAEA, INDC(NDS)-0833, 2021). A site's number counts its element's sites in the structure's order.", "The isomer shift is against CaSnO₃ or SnO₂, from the density at the nucleus by a straight line that is fitted to the measured shifts of 27 sites. How well it ranks similar crystals hasn't been tested.", "Spin–orbit coupling is left out, which can move the gradients at and beside Sn. In our tests it moved some heavy elements' by next to nothing, and Bi's in Bi₂Se₃ by over half.", "Where the asymmetry is near 1, the signs and Vzz's axis say little.", "The remaining notes are on the crystal's structure and ground state.", "In an intermetallic compound, boride, carbide or silicide of a transition metal, the gap in r²SCAN can be too wide as well as too narrow."], "values": {"sites": {"Sn1": {"isomer_shift_mm_per_s": 2.26, "quadrupole_splitting_mm_per_s": 0.41, "Vzz_1e21_V_per_m2": -4.38, "asymmetry": 0.94, "Vzz_axis": "at 25° to its shortest bond (to Cu)"}, "Sn2": {"isomer_shift_mm_per_s": 2.29, "quadrupole_splitting_mm_per_s": -0.41, "Vzz_1e21_V_per_m2": 4.65, "asymmetry": 0.68, "Vzz_axis": "at 74° to its shortest bond (to Cu)"}}, "mean_isomer_shift_mm_per_s": 2.27}, "structure": {"origin_choice": 2, "cell": {"a": 7.633, "b": 13.995, "c": 6.437}, "sites": [["Cs", "2a", 0.25, 0.25, 0.0426], ["Cs", "4e", 0.25, 0.0127, 0.6562], ["Cu", "2b", 0.25, 0.75, 0.811], ["Sn", "4e", 0.25, 0.6423, 0.1534], ["Sn", "4f", 0.5522, 0.25, 0.5314]], "relaxed_in": "r²SCAN", "starting_structure": "a calculated one from the Alexandria database"}, "ground_state": {"method": "r²SCAN", "program": "dft", "energy_above_hull_meV_per_atom": 8, "magnetic_order": "none"}, "notes_on_the_results": {"notes": ["By Löwdin's projections, Sn1's valence shell holds 1.55 s and 2.74 p electrons, of which the p orbital along the axis of Vzz holds 0.94 electrons, and the two across it 0.90 each on average; Sn2's valence shell holds 1.54 s and 2.72 p electrons, of which the p orbital along the axis of Vzz holds 0.85 electrons, and the two across it 0.94 each on average. These counts move charge from anions to cations, so they compare only between sites with like neighbours, and to about 0.03 electron. In our tests an imbalance of under 0.2 electron followed the gradient poorly. In a few test crystals an s electron was worth about +3.6 mm/s of shift, and a p electron −0.4."]}, "run_times": {"this_property": ["r²SCAN single point with electric field gradients (16 atoms, 60 k-points): 49 s on 4 vCPUs (Intel Xeon).", "r²SCAN single point (16 atoms, 60 k-points): 74 s on 4 vCPUs (Intel Xeon).", "Together these used 8.2 vCPU-minutes."]}}